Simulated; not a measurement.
{"formula": "K3NaVCl6", "space_group": "R-3c", "property": "refractive index and optical absorption", "method": {"name": "r²SCAN+U+rVV10 by independent particles, moved to HSE06's gap, without excitons, local fields, phonons or spin–orbit coupling", "program": "dft", "known_error": "We have no test on magnets, and in our tests on 54 other crystals with direct gaps over 1.2 eV, it missed the refractive index measured below the gap by 3% on average."}, "notes": ["In a magnet one shift for all transitions is crude, and those within an ion's own shell, which colour many such crystals, are missing.", "The onsets share the error of HSE06's gap. In our tests on 44 magnetic insulators of 3d metals, HSE06 missed the measured gap, mostly an edge of absorption, by 0.7 eV on average, and was usually too wide.", "Coordinates of k are in the reciprocal axes of the conventional cell.", "The remaining notes are on the crystal's structure and ground state.", "In our tests on five chlorides and bromides, the gap in r²SCAN with a U was up to 1.5 eV too narrow.", "r²SCAN+U+rVV10 can choose the wrong magnetic order, or give one to a crystal that really has none."], "values": {"refractive_index_at_long_wavelengths": 1.64, "electronic_permittivity": 2.7, "refractive_index_at_589_nm": 1.66, "refractive_index_at_589_nm_by_polarisation": {"across c": 1.66, "along c": 1.67}, "birefringence_at_long_wavelengths": 0.006, "birefringence_at_589_nm": 0.006, "abbe_number": 47, "onset_of_direct_absorption_at_1_per_μm_eV": 4.52, "onset_above_band_gap_eV": 0.07, "onset_of_direct_absorption_at_10_per_μm_eV": 6.86, "direct_absorption_at_589_nm_per_μm": 0, "efficiency_of_an_ideal_solar_cell_0.5_μm_thick_by_direct_absorption_percent": 0.0}, "structure": {"cell": {"a": 11.872, "c": 13.723}, "sites": [["K", "18e", 0.3786, 0, 0.25], ["Na", "6a", 0, 0, 0.25], ["V", "6b", 0, 0, 0], ["Cl", "36f", 0.028, 0.1819, 0.391]], "relaxed_in": "r²SCAN+U+rVV10 (U = 1 eV on V)", "starting_structure": "a guess, made by putting other elements into another crystal's structure, and relaxing or resizing it with learned potentials"}, "ground_state": {"method": "r²SCAN+U+rVV10", "program": "dft", "energy_above_hull_meV_per_atom": 0, "magnetic_order": "antiferromagnetic"}, "notes_on_the_results": {"notes": ["Every transition is moved up by 0.94 eV, which makes the least direct gap 4.48 eV, as in HSE06. The band gap in HSE06 is 4.45 eV, and without phonons nothing is absorbed between the two.", "The transition across r²SCAN+U+rVV10's least direct gap, at the zone-boundary point k = (0.5, 0.5, 0), is forbidden or nearly so: its Kane energy 2|p|²/m is under 0.01 eV. The first transition at that point whose mean Kane energy is 1 eV or more lies 2.66 eV higher.", "Up to 11 eV, the mean ε₂, smoothed by 0.1 eV, has peaks of 2.9 at 8.3 eV, 3.4 at 9.6 eV and 3.5 at 10.5 eV."]}, "run_times": {"this_property": ["HSE06 single point with band energies (22 atoms, 3×3×3 k-mesh, bands at 3 k-points, spin-polarised): 2.5 min on 16 vCPUs (Intel Xeon).", "r²SCAN+U+rVV10 single point with independent-particle optics (22 atoms, 108 k-points, 202 bands, k·p interpolation between the k-points, spin-polarised): 1.8 min on 16 vCPUs (Intel Xeon).", "r²SCAN+U+rVV10 single point with independent-particle optics (22 atoms, 108 k-points, 1 k-point for the optics, 61 empty bands, spin-polarised): 83 s on 16 vCPUs (Intel Xeon).", "Together these used 92 vCPU-minutes."]}}